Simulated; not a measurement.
{"formula": "Y4Nb2Zn3C3", "space_group": "C2/c", "property": "Bader charges", "method": {"name": "r²SCAN, with Bader's analysis of the density", "program": "our DFT code", "known_error": "In our tests on over 100 crystals, our DFT code's and VASP's mean charges of an element differed by 0.01 e in the median, and by about 0.3 e at most, in perchlorates, where our DFT code's match a calculation with all the electrons."}, "notes": ["Sites are numbered by element in the order of the structure's list, and are given only where an element's atoms differ by 0.05 e or more.", "A Bader charge is not an oxidation state: in a salt it's usually smaller, and in an alloy it also counts how the atoms share the space.", "Our own script averages the atoms' charges, and gives any maximum of the density on a bond between two like atoms of a non-metal or metalloid to those atoms.", "Electrons between the atoms, as in an electride, count as an atom's unless the density has a maximum there."], "structure": {"cell": {"a": 10.361, "b": 5.986, "c": 14.624, "beta": 105.01}, "sites": [["Y", "8f", 0.1218, 0.0704, 0.1056], ["Y", "8f", 0.2053, 0.0906, 0.3945], ["Nb", "8f", 0.0654, 0.4087, 0.9297], ["Zn", "4e", 0, 0.826, 0.25], ["Zn", "8f", 0.1185, 0.4642, 0.2476], ["C", "4c", 0.25, 0.25, 0], ["C", "8f", 0.0733, 0.2801, 0.5002]], "relaxed_in": "r²SCAN", "starting_structure": "a calculated one from the Open Quantum Materials Database"}, "values": {"mean_charges_e": {"Y": 1.66, "Nb": 1.28, "Zn": -1.04, "C": -2.03}, "charges_of_unlike_sites_e": {"Zn1": -1.09, "Zn2": -1.02, "C1": -2.06, "C2": -2.01}, "mean_basin_volumes_Å3": {"Y": 15.9, "Nb": 15.4, "Zn": 25.2, "C": 16.3}}, "ground_state": {"method": "r²SCAN", "program": "our DFT code", "energy_above_hull_meV_per_atom": 65, "magnetic_order": "none"}, "run_times": {"this_property": ["Our DFT code, r²SCAN single point with Bader charges (24 atoms, 243 k-points): 44 s on 16 vCPUs (Intel Xeon)."]}}